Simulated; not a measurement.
{"formula": "Pb2NpTeO8", "space_group": "P2_1/c", "property": "refractive index and optical absorption", "method": {"name": "r²SCAN by independent particles, moved to HSE06's gap, without excitons, local fields, phonons or spin–orbit coupling", "program": "dft", "known_error": "We have no test on magnets, and in our tests on 54 other crystals with direct gaps over 1.2 eV, it missed the refractive index measured below the gap by 3% on average."}, "notes": ["Spin–orbit coupling, which is left out, splits a partly filled f shell, and may change the gap and this spectrum markedly.", "The onsets share the error of HSE06's gap. We have no test on such magnets, and in our tests on four magnetic dioxides of actinides HSE06 missed the measured gap by 0.3 eV on average.", "Coordinates of k are in the reciprocal axes of the conventional cell.", "The remaining notes are on the crystal's structure and ground state.", "A partly filled 5f shell has several states in r²SCAN, and a calculation can end in one that is up to 0.1 eV per atom above the lowest, with another gap and another ranking of the magnetic orders.", "The ground state's moments on neptunium are the spins alone, without the orbital moments that spin–orbit coupling brings. The real moments on neptunium, and their order, may be quite different, or they may vanish.", "r²SCAN puts the filled 5f levels of neptunium too high and the empty ones too low, so the real gap may be much wider than r²SCAN's, as it was by 1.5 to 2 eV in our tests of three dioxides.", "With spin–orbit coupling a gap in r²SCAN is usually too narrow, so it needn't be nearer the real one than the gap without.", "r²SCAN can choose the wrong magnetic order, or give one to a crystal that really has none."], "caution": "The crystal's structure or ground state is in some doubt; see the notes after the results.", "structure": {"cell": {"a": 5.754, "b": 7.787, "c": 7.929, "beta": 90.53}, "sites": [["Pb", "4e", 0.4954, 0.1663, 0.687], ["Np", "2a", 0, 0, 0], ["Te", "2c", 0, 0, 0.5], ["O", "4e", 0.1102, 0.0274, 0.7322], ["O", "4e", 0.1297, 0.7312, 0.9959], ["O", "4e", 0.2922, 0.0653, 0.0639], ["O", "4e", 0.2982, 0.0822, 0.4335]], "relaxed_in": "r²SCAN", "starting_structure": "a guess, made by putting other elements into another crystal's structure, and relaxing or resizing it with learned potentials"}, "values": {"refractive_index_at_long_wavelengths": 2.14, "electronic_permittivity": 4.58, "refractive_index_at_589_nm": 2.2, "refractive_index_at_589_nm_by_polarisation": {"at 3° from c": 2.16, "along b": 2.19, "nearly perpendicular to the bc plane": 2.25}, "birefringence_at_long_wavelengths": 0.098, "birefringence_at_589_nm": 0.089, "abbe_number": 24, "onset_of_direct_absorption_at_1_per_μm_eV": 3.68, "onset_above_band_gap_eV": 0.62, "onset_of_direct_absorption_at_10_per_μm_eV": 4.24, "direct_absorption_at_589_nm_per_μm": 0, "efficiency_of_an_ideal_solar_cell_0.5_μm_thick_by_direct_absorption_percent": 0.7}, "ground_state": {"method": "r²SCAN", "program": "dft", "energy_above_hull_meV_per_atom": 0, "magnetic_order": "ferromagnetic", "kind_of_order_is_decided_in_this_method": false}, "notes_on_the_results": {"notes": ["Every transition is moved up by 1.55 eV, which makes the least direct gap 3.22 eV, as in HSE06. The band gap in HSE06 is 3.05 eV, and without a phonon or the flip of a spin nothing is absorbed between the two.", "The transition across r²SCAN's least direct gap, at the zone-boundary point k = (0.5, 0.5, −0.5), is forbidden or nearly so: its Kane energy 2|p|²/m is under 0.01 eV. The first transition at that point whose mean Kane energy is 1 eV or more lies 2.10 eV higher.", "Direct absorption that is under 1 per μm, but can still matter in a thick piece, begins at the least direct gap of 3.22 eV.", "Some polarisation reaches 1 per μm at 3.65 eV, and at 3.79 eV all of them do, a spread of 0.15 eV. The first polarisation lies at 15° from c and the last at 18° from a, 87° apart.", "Up to 10 eV, the mean ε₂, smoothed by 0.1 eV, has a peak of 6.2 at 8.6 eV.", "Sunlight (AM1.5G) offers 1.6 mA/cm² above the band gap of 3.05 eV, of which a film 500 nm thick on a mirror, with no reflection at its front, absorbs 0.3 by direct transitions. With only the radiative loss of a perfect absorber with that gap, a film's efficiency would be 0.7%.", "In a magnet one shift for all transitions is crude, and those within an ion's own shell, which colour many such crystals, are missing. With Pb and Np, spin–orbit coupling could lower the edge by anything from almost nothing to about 1.2 eV, and no value from this spectrum is corrected for that. If p, d or f levels of Pb, Np and Te form a band edge, spin–orbit coupling mixes them, which can brighten a weak or forbidden transition, though not one that parity forbids, and can shrink the spread between polarisations. r²SCAN misplaces the f levels of Np, so the transitions from or to them are unreliable.", "The remaining notes are on the crystal's structure and ground state.", "The magnetic order is undecided, since the lowest states are too close to rank with confidence.", "The gap depends on the order: in r²SCAN and on the same k-points, another state, with opposed spins and no net moment, has a gap that is 0.07 eV wider."]}, "run_times": {"this_property": ["HSE06 single point with band energies, 2 runs (24 atoms, 24 k-points, bands at 6 k-points, spin-polarised): 5.2 to 6.2 min each on 16 vCPUs (AMD EPYC).", "PBEsol+U single point, 2 runs (24 atoms, 12 k-points, spin-polarised): 11 to 24 s each on 4 vCPUs (AMD EPYC).", "PBEsol+U single point (24 atoms, 12 k-points, spin-polarised): 26 s on 16 vCPUs (AMD EPYC).", "PBEsol+U search for the lowest filling of the orbitals (24 atoms, 12 k-points, spin-polarised, light settings): 2.5 min on 4 vCPUs (AMD EPYC).", "r²SCAN single point with independent-particle optics, 2 runs (24 atoms, 112 k-points, spin-polarised): 52 s (1 k-point for the optics, 59 empty bands) and 11 min (99 empty bands, k·p interpolation between the k-points) on 16 vCPUs (AMD EPYC).", "Together these used 6.5 vCPU-hours."]}}